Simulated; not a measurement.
{"molecule": "WOF4(AsH3)", "what": "The cross section and rate for the ionisation of (arsine)tetrafluorooxotungsten by electrons, with its polarisability, in the gas", "formula": "H3AsF4OW", "ligands": {"AsH3": "arsine"}, "about": "Each species is calculated as one molecule in vacuum, in its lowest form found. Molecules are chosen to fill series, and some have never been made.", "series": ["The ions of WOF4L (L neutral), in the gas"], "method": {"structure": "The lowest form found of the neutral, a singlet, from starts that the learned potential OrbMol-v2 proposed. It was relaxed in ωB97X-D3(BJ), in PySCF.", "cross_section": "The binary-encounter-Bethe (BEB) model of Kim and Rudd (Phys. Rev. A 50, 3954), a formula with no fitted constant, on the binding and kinetic energies of Hartree–Fock orbitals from PySCF 2.15.1. Those are in def2-TZVP. The level with the largest share (95%) of the orbital that ωB97X-D3(BJ)'s ion lacks is moved to ωB97M-V's vertical ionisation energy, as is any that lies above that, and the others keep Hartree–Fock's energies, which are often too deep. The rates depend strongly on those levels, so they're rougher than the peak. It's the total over all the ions that a collision gives, but leaves out excitation followed by autoionisation. Orbitals of like energies are listed together. Atoms beyond Ne have that basis uncontracted, and SBKJC core potentials, after Huo and Kim (Chem. Phys. Lett. 319, 576). Ionisation from those cores is left out.", "on_G₀W₀'s_levels": "The same sum, on ωB97X-D3(BJ)'s orbitals in that basis, with their binding energies from PySCF's G₀W₀ (density-fitted, by analytic continuation), and with no level moved. Each estimates a band of the photoelectron spectrum, without spin–orbit coupling, though beyond about 20 eV a real band often breaks up into satellites. Levels that DFT puts deeper than 40 eV only keep DFT's energies, and are marked so. A level's make-up is Löwdin's, in the free atoms' orbitals.", "dipole_and_polarisability": "ωB97M-V without its VV10 term, in PySCF, with all electrons in x2c-TZVPPall and diffuse functions. The polarisability is the electronic part alone, from the dipole in small static fields."}, "checks_against_measurements": ["On 1 measured peak cross section of a transition metal's compound, BEB on Hartree–Fock's levels is off by 0.30 Å² (2.0%), but that is too few to judge. BEB on G₀W₀'s levels is off by 9.7%.", "The rates, and the cross sections away from the peak, aren't checked.", "On 23 measured first photoelectron bands of transition metals' compounds (mostly closed shells), G₀W₀ is off by a mean of 0.25 eV (2.6%) and at most 0.7 eV, which passes the limit of 5% that was set beforehand. Their deeper levels aren't checked.", "On 16 measured polarisabilities (of hydrides, halides, three metallocenes and OsO4), ωB97M-V is off by a mean of 0.31 Å³ (3.6%), which passes the limit of 6% that was set beforehand, as do its trends. It had no case like this one, so this counts as unchecked."], "vertical_ionisation_energy_eV": {"ωB97M-V": 11.29, "PBE0-D3(BJ)": 11.16, "r²SCAN-D4": 10.97, "B2GP-PLYP-D3(BJ)": 11.14, "CCSD(T)": 11.26}, "Hartree–Fock_orbitals_[binding_eV,kinetic_eV,electrons]": [[12.1, 23.4, 2, "moved to the ionisation energy"], [15.0, 22.0, 4], [15.3, 58.7, 4], [16.9, 69.7, 2], [17.1, 90.2, 2], [17.9, 86.1, 6], [18.4, 82.8, 4], [19.0, 71.9, 2], [19.7, 70.6, 4], [20.2, 70.1, 2], [20.6, 77.1, 2], [21.0, 77.4, 2], [24.5, 10.4, 2], [35.5, 82.4, 2], [42.6, 108.3, 4], [43.6, 103.8, 4], [60.0, 50.4, 6], [100.4, 37.0, 2], [561.7, 794.6, 2], [716.0, 1013.4, 8]], "BEB_cross_section_Å²": {"12 eV": 0.0822, "15 eV": 0.436, "20 eV": 2.11, "30 eV": 6.11, "50 eV": 10.1, "70 eV": 11.6, "100 eV": 12.2, "200 eV": 10.7, "500 eV": 6.9, "1000 eV": 4.35}, "its_peak": {"eV": 101, "Å²": 12.2}, "BEB_rate_coefficient_for_Maxwellian_electrons_m³_per_s": {"kT = 2 eV": {"value": 8e-17, "with_the_methods'_highest_and_lowest_ionisation_energies": [8e-17, 9.3e-17]}, "kT = 3 eV": {"value": 9.1e-16, "with_the_methods'_highest_and_lowest_ionisation_energies": [9.1e-16, 9.9e-16]}, "kT = 5 eV": {"value": 8.3e-15, "with_the_methods'_highest_and_lowest_ionisation_energies": [8.3e-15, 8.6e-15]}, "kT = 10 eV": {"value": 5.8e-14, "with_the_methods'_highest_and_lowest_ionisation_energies": [5.8e-14, 5.9e-14]}}, "on_G₀W₀'s_levels": {"G₀W₀_levels_[binding_eV,kinetic_eV,electrons,make-up]": [[11.4, 27.7, 2, "60% As 4p"], [13.5, 70.6, 4, "55% O 2p, 34% F 2p"], [14.4, 19.6, 4, "48% H 1s, 42% As 4p"], [14.4, 92.8, 2, "100% F 2p"], [14.5, 73.9, 2, "54% O 2p, 31% F 2p"], [15.2, 86.4, 6, "97% F 2p"], [15.7, 84.0, 4, "94% F 2p"], [16.3, 66.3, 2, "66% F 2p"], [17.0, 65.7, 4, "57% F 2p, 28% W 5d"], [17.4, 67.1, 2, "74% F 2p, 25% W 5d"], [17.7, 77.2, 2, "77% F 2p"], [18.1, 78.3, 2, "75% F 2p"], [22.0, 10.3, 2, "62% As 4s, 34% H 1s"], [29.4, 83.7, 2, "79% O 2s"], [36.5, 108.6, 6, "93% F 2s"], [37.1, 103.2, 2, "84% F 2s"], [53.5, 50.1, 6, "95% W 5p", "DFT's"], [89.2, 37.4, 2, "97% W 5s", "DFT's"], [524.7, 793.9, 2, "100% O 1s", "DFT's"], [674.2, 1012.9, 8, "100% F 1s", "DFT's"]], "BEB_cross_section_Å²": {"12 eV": 0.0606, "15 eV": 0.611, "20 eV": 3.38, "30 eV": 8.16, "50 eV": 12.7, "70 eV": 14.3, "100 eV": 14.7, "200 eV": 12.8, "500 eV": 8.09, "1000 eV": 5.07}, "its_peak": {"eV": 95, "Å²": 14.7}, "BEB_rate_coefficient_for_Maxwellian_electrons_m³_per_s": {"kT = 2 eV": 1.1e-16, "kT = 3 eV": 1.3e-15, "kT = 5 eV": 1.2e-14, "kT = 10 eV": 7.8e-14}, "agreement": "Its first level, at 11.41 eV, is 1% above ωB97M-V's vertical ionisation energy without its spin–orbit shift. Its peak is 21% above that on Hartree–Fock's levels, and its rate at kT = 3 eV is 42% above theirs."}, "in_ωB97M-V": {"dipole_moment_D": 3.71, "mean_polarisability_Å³": 11.5}, "atoms_in_ωB97X-D3(BJ)_Å": "W 0.000 0.000 0.000; O 1.419 0.030 -0.885; F -1.270 -0.186 -1.352; F 0.648 0.179 1.738; F -0.185 -1.824 0.331; F -0.433 1.812 0.055; As -2.484 -0.020 1.546; H -3.155 -1.319 1.890; H -3.688 0.690 0.996; H -2.501 0.586 2.921", "run_times": ["ωB97X-D3(BJ) relaxations of a neutral species, with its vibrations, and its single points in four functionals and with spin–orbit coupling, and its ions at that structure, its Hartree–Fock orbitals and its dipole in small fields, in PySCF (10 atoms): 955 s on 8 vCPUs (AMD EPYC).", "ωB97X-D3(BJ) single points of a neutral and its cation, with the neutral's Hartree–Fock orbitals and G0W0 levels, in PySCF (10 atoms): 180 s on 8 vCPUs (AMD EPYC)."]}